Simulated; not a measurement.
{"formula": "BaFeO3", "space_group": "P6_3/mmc", "property": "band gap", "method": {"name": "HSE06, without phonons or spin–orbit coupling", "program": "dft", "known_error": "In our tests HSE06 left no gap in two magnets that are measured to have one of about 1 eV or more."}, "notes": ["The calculation keeps the crystal's symmetry, so it could miss a gap that needs orbitals or charges to order, or atoms to pair.", "The remaining notes are on the crystal's structure and ground state.", "r²SCAN+U can choose the wrong magnetic order, or give one to a crystal that really has none."], "caution": "The crystal's structure or ground state is in some doubt; see the notes after the results.", "values": {"band_gap_eV": 0.0, "sizes_of_the_largest_moments_within_atomic_spheres_μB": {"Fe": 3.85}}, "structure": {"cell": {"a": 5.665, "c": 13.858}, "sites": [["Ba", "2b", 0, 0, 0.25], ["Ba", "4f", "1/3", "2/3", 0.0903], ["Fe", "2a", 0, 0, 0], ["Fe", "4f", "1/3", "2/3", 0.6554], ["O", "6h", 0.5188, 0.0376, 0.25], ["O", "12k", 0.1685, 0.337, 0.5815]], "relaxed_in": "r²SCAN+U (U = 2.5 eV on Fe)", "starting_structure": "a calculated one from the Materials Project"}, "ground_state": {"method": "r²SCAN+U", "program": "dft", "energy_above_hull_meV_per_atom": 21, "band_gap_eV": 0.0, "magnetic_order": "antiferromagnetic", "kind_of_order_is_decided_in_this_method": false}, "notes_on_the_results": {"notes": ["The valence and conduction bands overlap, by at least 0.23 eV.", "The remaining notes are on the crystal's structure and ground state.", "The crystal lies 21 meV per atom above another structure of this formula, in space group R3m.", "The magnetic order is undecided, since the lowest states are too close to rank with confidence.", "The Fe ions lie on a symmetry axis and, by a rough count from the net moment, may have their d level partly filled, and no run started from a Jahn–Teller distortion that alternates from ion to ion. So r²SCAN+U could have missed a gap that needs such a distortion, or an order of the orbitals or charges.", "The crystal comes out as a metal with its U, which suits insulators: a U favours moments, and an order of charges or orbitals that would open a gap can be missed."]}, "run_times": {"this_property": ["HSE06 single point with band energies, 2 runs (30 atoms, 50 k-points, bands at 1 k-point, spin-polarised): 3.8 to 4.7 min each on 32 vCPUs (AMD EPYC).", "PBEsol+U single point, 6 runs (30 atoms, 18 k-points, spin-polarised): 14 to 46 s each on 4 vCPUs (AMD EPYC), summing to 3.5 min.", "PBEsol+U search for the lowest filling of the orbitals (30 atoms, 18 k-points, spin-polarised, light settings): 17 s on 4 vCPUs (AMD EPYC).", "Together these used 4.7 vCPU-hours."]}}